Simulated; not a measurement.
{"formula": "NiPd2", "space_group": "Pnma", "property": "relaxed structure and formation energy", "method": {"name": "r²SCAN", "program": "dft", "known_error": "On magnetic metals in our tests, it missed measured formation enthalpies by 0.08 eV per atom and volumes by 2% on average. Its competing phases and elements may have used any of our builds. Put on one zero, their energies agreed within 0.13 meV per atom in nine of ten, but about one magnetic run in fifty ended in another state."}, "notes": ["A learned potential took the relaxation's first steps, and DFT finished it. No distortion of lower symmetry was looked for, except any that an order of spins or orbitals brings, so the crystal may be unstable against one.", "The hull is built from a list of measured and predicted phases of these elements, in the same method. Most of those were relaxed by a learned potential and then loosely by DFT, which in a few left the potential's cell as it was.", "In our tests the cohesive energies of 22 transition metals missed by 0.4 eV per atom on average, and a compound carries its elements' errors in proportion.", "The states at the Fermi level are averaged over about 0.1 eV.", "A label such as Pd1 counts that element's sites, in the structure's order.", "The formation energy is relative to ferromagnetic fcc Ni and fcc Pd (ferromagnetic in r²SCAN, unlike the real metal; the moments lower that metal by about 10 meV per Pd atom).", "r²SCAN can give a metal moments that are too large, or that the real one lacks, and can choose the wrong order."], "values": {"formation_energy_eV_per_atom": 0.007, "energy_above_hull_meV_per_atom": 27, "cohesive_energy_eV_per_atom": 4.28, "band_gap_eV": 0.0, "states_at_fermi_level_per_eV_per_atom": 0.71, "unenhanced_sommerfeld_coefficient_mJ_per_K2_per_mol_of_atoms": 1.68, "density_g_per_cm3": 10.91, "volume_Å3_per_atom": 13.78, "magnetic_order": "ferromagnetic", "kind_of_order_is_decided_in_this_method": true, "net_moment_μB_per_formula_unit": 1.63, "dimensions_of_bonding": 3, "is_polar": false, "nearest_neighbours_Å": {"Ni–Pd": 2.58}, "neighbours": {"Ni": "10 Pd at 2.58 to 2.78 Å and 2 Ni at 2.83 Å [cuboctahedron]", "Pd1": "5 Ni (2 at 2.58, 1 at 2.59 and 2 at 2.78 Å) and 7 Pd (4 at 2.70, 1 at 2.74 and 2 at 2.75 Å) [cuboctahedron]", "Pd2": "5 Ni at 2.63 to 2.71 Å and 7 Pd at 2.70 to 2.76 Å [cuboctahedron]"}, "lowest_mixture_of_other_formulas": [{"formula": "NiPd3", "space_group": "P4/mmm", "share_of_atoms": 0.889, "formation_energy_eV_per_atom": -0.023, "structure_is_by_analogy": true}, {"formula": "Ni", "share_of_atoms": 0.111}], "energy_above_that_mixture_meV_per_atom": 27}, "structure": {"cell": {"a": 5.379, "b": 3.871, "c": 7.941}, "sites": [["Ni", "4c", 0.1391, 0.25, 0.0892], ["Pd", "4c", 0.0953, 0.25, 0.7647], ["Pd", "4c", 0.1422, 0.25, 0.4217]], "relaxed_in": "r²SCAN", "before_relaxation": {"source": "a calculated one from the Alexandria database", "space_group": "Pnma", "cell": {"a": 5.436, "b": 3.86, "c": 8.067}, "sites": [["Ni", "4c", 0.1321, 0.25, 0.0855], ["Pd", "4c", 0.1037, 0.25, 0.76], ["Pd", "4c", 0.1397, 0.25, 0.4216]]}}, "notes_on_the_results": {"notes": ["Another structure of this formula, one from Alexandria in space group I4/mmm, lies 23 meV per atom below the crystal. That structure has a formation energy of −0.017 eV per atom and 13.6 Å³ per atom, and is listed with 3 atoms in its primitive cell. On its own mesh of k-points, that structure's gap is zero in r²SCAN.", "The relaxed crystal is itself among the listed phases, one built by analogy with a form of MnPd₂."]}, "run_times": {"relaxation_and_ground_state": ["The learned potential PET-OMat, first guess at the structure, which DFT may not use (12 atoms): 15 s on 4 vCPUs (AMD EPYC).", "r²SCAN single point, 2 runs (12 atoms): 19 s (48 k-points, spin-polarised) and 22 s (280 k-points, light settings) on 4 vCPUs (AMD EPYC).", "r²SCAN single point, 18 runs (spin-polarised): from 14 s (12 atoms, 280 k-points, light settings) to 1.7 min (24 atoms, 300 k-points) on 16 vCPUs (AMD EPYC), summing to 11 min.", "r²SCAN relaxation, 5 runs (spin-polarised): from 23 s (12 atoms, 240 k-points, 5 steps) to 1.9 min (24 atoms, 300 k-points, 4 steps) on 16 vCPUs, summing to 4.5 min.", "r²SCAN single point with band energies (12 atoms, 560 k-points, bands at 250 k-points, spin-polarised): 44 s on 16 vCPUs (AMD EPYC).", "Together these used 4.3 vCPU-hours."]}}